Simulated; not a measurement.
{"formula": "Ca2YGa8", "space_group": "Immm", "property": "electric field gradients and quadrupole couplings", "method": {"name": "r²SCAN", "program": "dft", "known_error": "In our tests on 74 crystals, 83 quadrupole couplings of various elements lay typically 10% from the measured ones, and within 25% four times in five, though small ones can be far off."}, "notes": ["The gradients are for atoms at rest. Vzz is the tensor's principal value of largest size. A coupling is the size of eQVzz/h, for the isotope's tabulated quadrupole moment Q (Stone, IAEA, INDC(NDS)-0833, 2021). A site's number counts its element's sites in the structure's order."], "caution": "Some of these results are doubtful; see the notes after them.", "structure": {"cell": {"a": 4.236, "b": 4.249, "c": 25.322}, "sites": [["Ca", "4i", 0, 0, 0.1436], ["Y", "2b", 0, 0.5, 0.5], ["Ga", "4i", 0, 0, 0.3093], ["Ga", "4i", 0, 0, 0.4062], ["Ga", "4j", 0.5, 0, 0.2501], ["Ga", "4j", 0.5, 0, 0.4526]], "relaxed_in": "r²SCAN", "starting_structure": "a calculated one, made by putting other elements into a structure from the Materials Project or the Crystallography Open Database and relaxing it with the learned potential PET-OMat"}, "values": {"sites": {"Ca": {"Vzz_1e21_V_per_m2": -0.4, "asymmetry": 0.64, "isotope": "43Ca", "quadrupole_coupling_size_MHz": 0.39, "highest_NQR_line_MHz": 0.08}, "Y": {"Vzz_1e21_V_per_m2": 1.85, "asymmetry": 0.24}, "Ga1": {"Vzz_1e21_V_per_m2": -3.24, "asymmetry": 0.19, "Vzz_axis": "along c (towards a neighbouring Ga)", "isotope": "69Ga", "quadrupole_coupling_size_MHz": 13.4, "highest_NQR_line_MHz": 6.74}, "Ga2": {"Vzz_1e21_V_per_m2": 1.81, "asymmetry": 0.55, "Vzz_axis": "along b", "isotope": "69Ga", "quadrupole_coupling_size_MHz": 7.47, "highest_NQR_line_MHz": 3.92}, "Ga3": {"Vzz_1e21_V_per_m2": -5.92, "asymmetry": 0.08, "Vzz_axis": "along c", "isotope": "69Ga", "quadrupole_coupling_size_MHz": 24.5, "highest_NQR_line_MHz": 12.3}, "Ga4": {"Vzz_1e21_V_per_m2": 1.98, "asymmetry": 0.03, "Vzz_axis": "along b", "isotope": "69Ga", "quadrupole_coupling_size_MHz": 8.2, "highest_NQR_line_MHz": 4.1}}}, "ground_state": {"method": "r²SCAN", "program": "dft", "energy_above_hull_meV_per_atom": 4, "magnetic_order": "none"}, "notes_on_the_results": {"notes": ["At Ga2, a coarser mesh of k-points changes the gradient by 5%.", "By Löwdin's projections, Ga1's p orbital along the axis of Vzz holds 0.78 electrons, and the two across it 0.77 each on average; Ga3's p orbital along the axis of Vzz holds 0.80 electrons, and the two across it 0.63 each on average; Ga4's p orbital along the axis of Vzz holds 0.88 electrons, and the two across it 0.79 each on average. These counts move charge from anions to cations, so they compare only between sites with like neighbours, and to about 0.03 electron. In our tests an imbalance of under 0.2 electron followed the gradient poorly.", "At Ca and Y, a coarser mesh of k-points may change the gradient by up to a quarter, or by 0.04 × 10²¹ V/m² where it is small."]}, "run_times": {"this_property": ["r²SCAN single point with electric field gradients (11 atoms, 880 k-points): 16 s on 16 vCPUs (AMD EPYC).", "r²SCAN single point with electric field gradients (11 atoms, 400 k-points): 17 s on 4 vCPUs (AMD EPYC).", "r²SCAN single point (11 atoms, 400 k-points): 37 s on 4 vCPUs (AMD EPYC).", "Together these used 7.9 vCPU-minutes."]}}